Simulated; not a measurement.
{"formula": "Al2TiCl8", "space_group": "P2_1/c", "property": "electric field gradients and quadrupole couplings", "method": {"name": "r²SCAN+U+rVV10 (U = 1.4 eV on Ti)", "program": "dft", "known_error": "In our tests on 74 crystals, none a known magnet or with a U, 83 quadrupole couplings lay typically 10% from the measured ones, but small ones can be far off, and in four salts with nearly degenerate d orbitals Fe's Mössbauer splittings were mostly 1.6 to 3 times too large."}, "notes": ["The gradients are for atoms at rest. Vzz is the tensor's principal value of largest size. A coupling is the size of eQVzz/h, for the isotope's tabulated quadrupole moment Q (Stone, IAEA, INDC(NDS)-0833, 2021). A site's number counts its element's sites in the structure's order.", "The gradients are those of the magnetic state, whose order, uneven filling of the orbitals or slight distortion can give a site a gradient or an asymmetry that the structure's symmetry forbids. Where it makes a site's atoms differ, the largest is given. An NQR line leaves out the hyperfine field of that order, which would split it.", "The remaining notes are on the crystal's structure and ground state.", "In our tests on five chlorides and bromides, the gap in r²SCAN with a U was up to 1.5 eV too narrow.", "r²SCAN+U+rVV10 can choose the wrong magnetic order, or give one to a crystal that really has none."], "caution": "Some of these results are doubtful; see the notes after them.", "values": {"sites": {"Al": {"Vzz_1e21_V_per_m2": -1.69, "asymmetry": 0.42, "isotope": "27Al", "quadrupole_coupling_size_MHz": 6.0, "highest_NQR_line_MHz": 1.74}, "Ti": {"Vzz_1e21_V_per_m2": -5.74, "asymmetry": 0.45, "isotope": "49Ti", "quadrupole_coupling_size_MHz": 34.3, "highest_NQR_line_MHz": 7.19}, "Cl1": {"Vzz_1e21_V_per_m2": 9.44, "asymmetry": 0.97, "isotope": "35Cl", "quadrupole_coupling_size_MHz": 18.6, "highest_NQR_line_MHz": 10.7}, "Cl2": {"Vzz_1e21_V_per_m2": 9.43, "asymmetry": 0.98, "isotope": "35Cl", "quadrupole_coupling_size_MHz": 18.6, "highest_NQR_line_MHz": 10.7}, "Cl3": {"Vzz_1e21_V_per_m2": 12.5, "asymmetry": 0.38, "Vzz_axis": "towards a neighbouring Al", "isotope": "35Cl", "quadrupole_coupling_size_MHz": 24.6, "highest_NQR_line_MHz": 12.6}, "Cl4": {"Vzz_1e21_V_per_m2": 12.8, "asymmetry": 0.08, "Vzz_axis": "towards a neighbouring Al", "isotope": "35Cl", "quadrupole_coupling_size_MHz": 25.3, "highest_NQR_line_MHz": 12.7}}}, "structure": {"cell": {"a": 5.976, "b": 7.565, "c": 12.585, "beta": 93.39}, "sites": [["Al", "4e", 0.3885, 0.2416, 0.4094], ["Ti", "2a", 0, 0, 0], ["Cl", "4e", 0.2433, 0.0193, 0.839], ["Cl", "4e", 0.2682, 0.2421, 0.0691], ["Cl", "4e", 0.2479, 0.7492, 0.5861], ["Cl", "4e", 0.2735, 0.0113, 0.3315]], "relaxed_in": "r²SCAN+U+rVV10 (U = 1.4 eV on Ti)", "starting_structure": "a calculated one from the Materials Project"}, "ground_state": {"method": "r²SCAN+U+rVV10", "program": "dft", "energy_above_hull_meV_per_atom": 21, "magnetic_order": "antiferromagnetic"}, "notes_on_the_results": {"notes": ["By Löwdin's projections, Cl1's p orbital along the axis of Vzz holds 1.70 electrons, and the two across it 1.87 each on average; Cl3's p orbital along the axis of Vzz holds 1.68 electrons, and the two across it 1.89 each on average; Cl4's p orbital along the axis of Vzz holds 1.69 electrons, and the two across it 1.90 each on average. These counts move charge from anions to cations, so they compare only between sites with like neighbours, and to about 0.03 electron. In our tests such counts followed large changes of a gradient, but not always those of about 10%.", "Where the asymmetry is near 1, Vzz's sign and axis say little.", "The remaining notes are on the crystal's structure and ground state.", "The electrons with a U may settle in several states, and this is the lowest that a search found in this cell."]}, "run_times": {"this_property": ["r²SCAN+U+rVV10 single point with electric field gradients (44 atoms, 48 k-points, spin-polarised): 1.9 min on 16 vCPUs (AMD EPYC).", "r²SCAN+U+rVV10 single point (44 atoms, 48 k-points, spin-polarised): 2.1 min on 16 vCPUs (AMD EPYC).", "Together these used 65 vCPU-minutes."]}}